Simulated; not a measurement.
{"formula": "CaMoO4", "space_group": "I4_1/a", "property": "an insulator's optical gap, which is its quasiparticle gap less the exciton's binding", "method": {"name": "G₀W₀ with the Bethe–Salpeter equation, starting from the crystal as relaxed in r²SCAN", "program": "dft", "as_run": ["Optical gap by G₀W₀ and the Bethe–Salpeter equation, in the DFT code, from r²SCAN's states on its structure from r²SCAN. Spin–orbit coupling, phonons and the ions' screening are left out."], "by_quantity": ["optical gap: G₀W₀ and the Bethe–Salpeter equation, for the lowest exciton, which may be dark or indirect"], "in_general": "The lowest singlet exciton's binding energy is taken off G₀W₀'s gap from r²SCAN, which copper can make 1 eV too low. Spin–orbit coupling, phonons and the ions' screening are left out. The result missed 45 measured optical gaps above 3 eV by 0.4 eV on average, against HSE06's 0.8. It was 0.3 eV too high in d⁰ and f⁰ oxides under 5 eV, probably partly because our basis is incomplete, and averaged 0.3 too low above 5 eV. The DFT code calculates the quasiparticle levels and solves the equation. Our own scripts extrapolate both in k-points and basis, subtract the binding from the gap, and use the Wannier–Mott formula for an exciton that is too wide.", "caveats": ["No parameter was fitted to measurement, but r²SCAN is G₀W₀'s usual start here because it came nearest to measured gaps in tests, which may have included this crystal."]}, "notes": ["Optical gap by G₀W₀ and the Bethe–Salpeter equation, in the DFT code, from r²SCAN's states on its structure from r²SCAN. Spin–orbit coupling, phonons and the ions' screening are left out."], "caution": "Some of these results are doubtful; see the notes after them.", "structure": {"origin_choice": 2, "cell": {"a": 5.226, "c": 11.383}, "sites": [["Ca", "4a", 0, 0.25, 0.125], ["Mo", "4b", 0, 0.25, 0.625], ["O", "16f", 0.1506, 0.0075, 0.7097]], "relaxed_in": "r²SCAN", "starting_structure": "a measured one from the Crystallography Open Database"}, "values": {"optical_gap_by_G₀W₀_and_the_Bethe–Salpeter_equation_in_eV": 4.33, "energy_of_the_lowest_direct_exciton_by_G₀W₀_and_the_Bethe–Salpeter_equation_in_eV": 4.33, "excess_of_the_least_direct_gap_over_the_band_gap_by_G₀W₀_before_the_exciton_in_eV": 0, "binding_energy_of_the_exciton_that_the_optical_gap_counts_in_eV": 1.38, "band_gap_by_G₀W₀_before_the_exciton_in_eV": 5.71, "is_found_to_have_a_dark_or_weak_lowest_exciton_with_no_bright_line_within_0.4_eV_(counted_as_no_if_its_brightness_isn't_calculated)": false}, "notes_on_the_results": {"notes": ["Band gap by G₀W₀: 5.71 eV, direct, at Γ. Other k-points, in another valley or along a flat band, lie so near an edge in energy that whether the gap is direct is too close to tell. Taken at face value, the valence band is 0.06 eV lower at the zone-boundary point k = (0, 0, 1) than at Γ. Here k is in the reciprocal axes of the conventional cell.", "On r²SCAN's bands, all moved by one shift, the equation binds the lowest singlet exciton by 1.53 eV below the least direct gap, with an electronic permittivity of 3.49 in the random-phase approximation, after numerical corrections to the 1.52 and 1.52 eV that meshes of 64 and 128 k-points give. On G₀W₀'s own levels, by a run on a coarse mesh, that becomes 1.38 eV.", "The lowest singlet is dark, with an oscillator strength under 0.0001 per nm³. It sets the optical gap all the same, since it can still absorb a little, by itself or with a phonon. The first bright line lies about 371 meV above it.", "Optical gap: 4.33 eV, with a numerical error of about 0.08 eV."], "on_the_method": {"uncertainty_of_the_calculation": {"optical gap": "0.08 eV"}}}, "run_times": {"this_calculation": ["G₀W₀@r²SCAN quasiparticle energies with their ground state, 5 runs (12 atoms): from 36 s (2×2×2 k-mesh, 401 bands, 100 eV screening cutoff) to 3.5 min (2×2×2 k-mesh, 796 bands, 165 eV screening cutoff) on 4 vCPUs (Intel Xeon), summing to 10 min.", "G₀W₀@r²SCAN quasiparticle energies with their ground state (12 atoms, 2×2×2 k-mesh, 1,528 bands, 260 eV screening cutoff): 4.6 min on 16 vCPUs (Intel Xeon).", "r²SCAN single point with band energies, 3 runs (12 atoms): from 4 s (75 k-points, bands at 4 k-points) to 11 s (245 k-points, bands at 53 k-points) on 4 vCPUs (Intel Xeon), summing to 22 s.", "r²SCAN DFPT permittivity and Born charges with their ground state (12 atoms, 75 k-points): 28 s on 16 vCPUs (Intel Xeon).", "BSE@r²SCAN singlet and triplet excitons with their ground state and RPA screening, 5 runs (12 atoms): from 11 s (32 k-points, 17 valence and 10 conduction bands, 125 empty bands in the screening, 50 eV screening cutoff) to 2.0 min (32 k-points, 24 valence and 28 conduction bands, 407 empty bands in the screening, 110 eV screening cutoff) on 16 vCPUs, summing to 4.4 min.", "BSE@G₀W₀@r²SCAN singlet exciton with its quasiparticle energies and ground state (12 atoms, 4×4×4 k-mesh, 17 valence and 10 conduction bands, 353 empty bands in the screening, 100 eV screening cutoff): 6.2 min on 16 vCPUs (Intel Xeon).", "Together these used 4.9 vCPU-hours."]}}